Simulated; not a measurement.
{"formula": "KNaTe", "space_group": "Pnma", "property": "point defect", "of": {"defect": "interstitial Te"}, "method": {"name": "DD-RSH-CAM supercell at one k-point, with the atoms held where r²SCAN+rVV10 left them after a search in PBEsol, and corrected for its size", "program": "VASP 6.6.1, with our DFT code for the band gap and the permittivities, and pydefect 0.10.1 for the correction", "known_error": "This sort of defect wasn't checked systematically, but donors' levels deeper than 0.1 eV were 0.4 eV from measured ones on average, and anion vacancies' 0.2 eV."}, "notes": ["Charges from +2 to −2 were calculated, in a supercell of 48 atoms whose images lie 12.5 Å apart. There, at one k-point, VASP relaxed 16 defect structures with PBEsol, and then, with r²SCAN+rVV10, the best at each charge that the defect held. A relaxation stops, often at its first step in the second functional, once it is predicted to gain under 4 meV more in the first or 8 meV in the second, and that gain is counted. One that runs out of steps may have up to 50 meV left. The size correction (after Kumagai and Oba) uses a static permittivity of 7.4 to 8.1 by axis.", "The remaining notes are on the crystal's structure and ground state.", "The gap in r²SCAN+rVV10 is typically 20 to 30% too narrow, by our tests.", "With spin–orbit coupling a gap in r²SCAN+rVV10 is usually too narrow, so it needn't be nearer the real one than the gap without."], "caution": "Some of these results are doubtful; see the notes after them.", "values": {"host_band_gap_eV": 3.8, "stable_charges": [2, 1, 0, -2], "transition_levels": [{"charges": "+2/+1", "above_valence_band_eV": 0.57, "below_conduction_band_eV": 3.23}, {"charges": "+1/0", "above_valence_band_eV": 0.72, "below_conduction_band_eV": 3.08}, {"charges": "0/-2", "above_valence_band_eV": 3.17, "below_conduction_band_eV": 0.63}]}, "structure": {"cell": {"a": 8.491, "b": 5.106, "c": 9.186}, "sites": [["K", "4c", 0.0113, 0.25, 0.1892], ["Na", "4c", 0.1473, 0.25, 0.5747], ["Te", "4c", 0.2767, 0.25, 0.8952]], "relaxed_in": "r²SCAN+rVV10", "starting_structure": "a measured one from the Crystallography Open Database"}, "ground_state": {"method": "r²SCAN+rVV10", "program": "our DFT code", "energy_above_hull_meV_per_atom": 0, "magnetic_order": "none"}, "notes_on_the_results": {"notes": ["VASP then ran DD-RSH-CAM on five of the defect's structures and on the perfect cell, with the atoms held. Those are the states that were stable in r²SCAN or might become so, and the hybrid hasn't tested any other charge. The valence-band top is the perfect cell's highest level, moved by r²SCAN's step from its k-point to the true top, and the gap of 3.8 eV is DD-RSH-CAM's by our DFT code. These values leave out spin–orbit coupling, which narrows the ground state's gap by 0.20 eV. DD-RSH-CAM's share of exact exchange falls from 100% at short range to 25% at long range, which is the inverse of the crystal's electronic permittivity, and is half way between at 0.4 Å.", "As the Fermi level rises through the gap, the defect's charge goes from +2 to +1, then 0, then −2. (+2/+1) lies 0.57 eV above the valence-band top and 3.23 eV below the conduction-band bottom. (+1/0) lies 0.72 eV above the valence-band top and 3.08 eV below the conduction-band bottom. (0/−2) lies 3.17 eV above the valence-band top and 0.63 eV below the conduction-band bottom. It takes more than one electron at once (negative U), and there the charge −1 lies 0.17 eV higher.", "Counting from the valence-band top, the study from r²SCAN+rVV10's energies, in HSE06's gap of 2.9 eV, has (+2/+1) at 0.04 eV; (+1/0) at 0.43 eV; (0/−2) at 2.57 eV. That puts (+2/+1) 2.85 eV, (+1/0) 2.46 eV and (0/−2) 0.33 eV below HSE06's conduction-band bottom.", "At a charge of −2, it has 2 K at 3.00 to 3.34 Å and 5 Na at 3.00 to 3.04 Å, and one K atom has moved 2.1 Å away from it. At a charge of 0, it has 2 Na at 2.81 to 3.30 Å, 2 Te at 2.88 to 3.19 Å and 3 K at 3.19 to 3.49 Å, and one Te atom has moved 0.7 Å away from it. At a charge of +1, with one unpaired electron and 79% of the atoms' spin on three Te, it has 2 Te at 2.88 to 3.09 Å, 3 Na at 2.98 to 3.38 Å and 2 K at 3.31 to 3.46 Å, and one Na atom has moved 1.7 Å away from it. At a charge of +2, it has 3 Te at 2.88 to 3.15 Å, 2 Na at 2.94 to 3.32 Å and 1 K at 3.26 Å, and one Na atom has moved 2.0 Å away from it.", "Each charge's spin was chosen in PBEsol, at a k-point that splits degenerate levels, so a higher one may be the true one. Only a few of its possible places were calculated, so a lower one may have been missed. At a charge of −2 and +2 it has pushed one K so far that it may have taken that atom's site, and left that atom as the interstitial. The two may then cost less apart. Only the nearest neighbours are listed, so longer bonds may be left out.", "The charge +1 is stable by only 0.08 eV, which is within this method's error, so it may not be stable at all.", "The remaining notes are on the crystal's structure and ground state.", "An estimate puts this formula's other structure higher. It rests on a stored DFT result in our DFT code's r²SCAN, shifted by a fit to the scale of our DFT code's r²SCAN+rVV10. Only the shift depends on a structure that a learned potential relaxed."]}, "run_times": {"this_property": ["Our DFT code, r²SCAN DFPT permittivity and Born charges with their ground state (12 atoms, 54 k-points, 360-point k-mesh for the field's response in a reduced basis): 4.0 min on 16 vCPUs (Intel Xeon).", "Our DFT code, RPA@r²SCAN dielectric matrix at one q-point with its ground state (12 atoms, 2 k-points, 1,661 empty bands, 150 eV screening cutoff): 56 s on 16 vCPUs (Intel Xeon).", "Our DFT code, DD-RSH-CAM single point (12 atoms, 45 k-points): 61 s on 16 vCPUs (AMD EPYC).", "Our DFT code, r²SCAN single point, 2 runs (12 atoms): 6 s (24 k-points) and 15 s (90 k-points) on 4 vCPUs (Intel Xeon).", "Our DFT code, r²SCAN single point with band energies (12 atoms, 24 k-points, bands at 54 k-points): 7 s on 16 vCPUs (Intel Xeon).", "Our DFT code, r²SCAN single point with band energies, 2 runs (12 atoms, bands at 4 k-points): 9 s (24 k-points) and 12 s (54 k-points) on 4 vCPUs (Intel Xeon).", "Our DFT code, HSE06 single point (12 atoms, 45 k-points): 58 s on 16 vCPUs (Intel Xeon).", "Our DFT code, r²SCAN DFPT Γ-point phonons, permittivity and Born charges with their ground state (12 atoms, 54 k-points, 360-point k-mesh for the field's response in a reduced basis): 7.0 min on 16 vCPUs (Intel Xeon).", "pydefect, finite-size charge corrections, 19 runs: 2 to 3 s each on 4 vCPUs (AMD EPYC), summing to 43 s.", "Its runs, timed or not, include those on the perfect crystal, and the semilocal search for the defect's structures."]}}